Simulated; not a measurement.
{"material": "amorphous SiO₂/largely crystalline HfO₂ with an oxide layer of 50% B and 50% Bi", "family": "dipole layers between amorphous silica and largely crystalline hafnia", "design": {"dopant": "Bi", "codopant": "B", "share": 50}, "added_cations_1e14_per_cm2": {"B": 3.63, "Bi": 3.63}, "method": "Learned potentials made this structure. NEP89 quenched the two films, and PET-MAD relaxed them, and then, with every mass set to 25 u, melted the middle of the stack at 5000 K, held it at 3200 K for 4.5 ps, cooled it to 1400 K in 9 ps and then to 100 K, and relaxed it. r²SCAN at 500 eV (PAW, Γ point, dipole correction) then relaxed it for up to 12 steps, towards 0.12 eV/Å. Atoms tagged 0 stayed where the potentials put them, and those tagged 2 moved as one body. The undoped stacks' and crystalline oxides' values were calculated beforehand in the DFT code, with the same PAW files. A threshold shift is the vacuum step of a blank, which is the same stack with a layer of HfO₂, less this stack's.", "check_against_measurements": "This method missed its check: for six elements, differences between mean shifts were 0.32 V off, where 0.25 was allowed and predicting no change gives 0.44. That supports a large change's direction, and not its size. The other quantities are unchecked. No measured shift was compared for B. No measured shift was compared for Bi.", "limits": "There is no silicon channel, gate metal or fixed charge, and the layer was put at the interface by hand. The potentials have no explicit long-range electrostatics. PET-MAD's energies favour large dipoles more than r²SCAN's do, so it probably exaggerates differences between layers. The slab's free faces can set its gap. The melt's height is fixed by an assumed volume for each oxide, which the added thickness mostly repeats.", "note": "This is one small glass. Its step scatters from glass to glass by 0.6 to 1.2 V, depending on the layer, so only the mean of many is a prediction. A state's shares are as the DFT code divides it among the atoms, and another division would give other shares.", "zero_of_the_shifts": "The blank only adds HfO₂ to HfO₂, which should shift nothing, yet its vacuum step lies 0.26 ± 0.05 V from that of the stack with no layer, for an unknown cause. So the zero of these shifts is unsure by about that much, and those from the blank were mostly more negative than the measured ones.", "threshold_shift_of_all_cells_V": {"mean": -0.601, "standard_error": 0.066, "cells": 128, "mean_from_the_stack_with_no_layer": -0.336}, "r2SCAN": {"vacuum_step_hafnia_less_silica_eV": -0.66, "slab_gap_eV": 3.416, "highest_filled_state_shares": {"Si": 0.0, "O": 0.86, "Hf": 0.02, "B": 0.02, "Bi": 0.1}, "lowest_empty_state_shares": {"Si": 0.0, "O": 0.41, "Hf": 0.05, "B": 0.01, "Bi": 0.52}, "threshold_shift_V": -0.5, "largest_force_left_eV_per_angstrom": 0.044, "dopants": {"B": {"effective_coordination_number": 2.96, "oxygen_bond_angstrom": 1.373, "share_of_its_oxygens_on_Si": 0.1, "share_of_its_oxygens_on_Hf": 0.5}, "Bi": {"effective_coordination_number": 3.15, "oxygen_bond_angstrom": 2.154, "share_of_its_oxygens_on_Si": 0.08, "share_of_its_oxygens_on_Hf": 0.69}}, "Si_O_Si_bridges": 47, "oxygens_on_one_Si": 2, "O_O_bonds": 0}, "structure_from_the_learned_potentials": {"cell_angstrom": [10.5, 10.5, 30.0], "elements": "Si Si O O Si O Si O Si Si O O O O O O Si O O Si O O Si O O O O O Si O O O O Si O O Si Si O O Si O Si Si O O Si Si O O O O O O Si O O O O O O O Si O O Si O Si Si O O Si O O O O O O Hf O Hf O O O Hf O O O O O O O Hf O O Hf O O O Hf O Hf Hf Hf Hf O Hf O Hf Hf O Hf O O O O O Hf O O Hf Hf O O Hf Hf O O O O O O O O O Hf Hf O O O Hf O Hf Hf B Bi O Bi O O O O B O O B O Bi O O B O O Bi", "tags": "01010000111000011101111001001111111001100001110001010110001110011110111022211112211121111122122211112122122121122121211221212111121112221121111211111111111111111111", "positions_angstrom": [[4.026, 0.804, 6.403], [8.115, 3.767, 12.126], [7.85, 9.579, 5.557], [7.736, 6.667, 10.193], [6.425, 9.243, 6.315], [7.815, 1.216, 8.771], [9.622, 6.257, 6.232], [5.628, 2.714, 9.05], [4.836, 7.904, 11.144], [2.819, 2.506, 10.901], [1.355, 5.479, 11.914], [0.784, 2.546, 5.712], [5.471, 4.987, 5.764], [0.204, 5.222, 5.532], [9.85, 6.064, 7.851], [5.377, 7.702, 9.614], [6.881, 2.044, 9.825], [1.946, 9.987, 9.898], [6.724, 6.075, 7.824], [6.386, 6.457, 9.326], [10.428, 4.402, 10.004], [3.653, 3.833, 10.513], [0.504, 4.145, 11.522], [9.876, 7.841, 5.885], [8.093, 5.905, 5.723], [4.632, 9.467, 11.49], [2.8, 4.302, 5.652], [1.184, 4.244, 7.725], [7.526, 6.813, 11.8], [6.178, 0.974, 10.802], [1.599, 6.271, 9.393], [2.274, 2.0, 9.474], [7.432, 2.722, 13.162], [4.737, 4.036, 9.333], [5.662, 5.17, 9.97], [3.598, 0.368, 7.937], [8.024, 10.09, 8.681], [1.925, 6.657, 10.947], [6.009, 7.324, 12.128], [4.524, 2.376, 6.247], [1.084, 0.961, 6.015], [5.212, 10.276, 5.931], [9.383, 9.387, 6.127], [8.762, 9.505, 11.6], [9.71, 3.767, 12.394], [3.75, 1.456, 11.685], [1.238, 4.073, 6.113], [2.177, 0.593, 8.725], [4.113, 4.438, 7.904], [5.738, 5.58, 18.034], [6.049, 7.687, 5.916], [3.465, 7.045, 11.265], [2.629, 0.649, 5.535], [8.082, 9.432, 10.138], [7.298, 1.133, 13.478], [6.734, 9.429, 7.917], [9.28, 9.691, 7.732], [1.032, 0.646, 7.603], [7.723, 3.176, 10.647], [1.517, 2.905, 11.747], [1.054, 7.95, 11.326], [10.432, 10.447, 5.434], [4.257, 4.004, 6.347], [8.078, 0.132, 12.496], [7.702, 5.324, 12.427], [1.254, 9.556, 11.311], [10.237, 10.082, 11.356], [0.467, 5.274, 8.745], [5.034, 0.491, 11.835], [8.564, 8.004, 12.277], [2.007, 9.989, 12.672], [6.55, 6.152, 6.23], [5.479, 9.779, 23.754], [7.945, 8.36, 22.412], [2.929, 9.902, 23.867], [9.362, 2.854, 20.366], [8.393, 9.668, 16.418], [0.169, 1.068, 21.863], [2.13, 3.059, 18.359], [10.452, 9.93, 23.91], [9.781, 1.356, 23.557], [1.064, 1.203, 18.118], [0.167, 8.181, 21.807], [8.828, 1.478, 18.136], [9.548, 4.693, 23.425], [3.914, 8.453, 17.745], [6.791, 3.167, 16.366], [9.065, 6.477, 20.07], [5.395, 4.871, 21.785], [0.249, 4.798, 21.805], [3.04, 6.56, 23.795], [7.969, 4.508, 22.241], [5.098, 1.117, 19.858], [0.544, 3.019, 23.704], [8.414, 6.385, 23.885], [6.7, 9.964, 22.184], [5.392, 3.065, 19.26], [1.35, 8.398, 18.168], [3.9, 6.862, 19.832], [2.53, 6.702, 18.309], [5.509, 1.304, 21.949], [5.242, 8.309, 19.615], [4.184, 8.242, 23.306], [1.874, 3.015, 22.178], [7.795, 10.218, 18.252], [2.697, 8.269, 21.891], [1.585, 9.966, 22.261], [7.93, 0.886, 14.941], [4.236, 1.056, 23.558], [10.289, 1.232, 19.72], [1.197, 6.442, 19.893], [9.606, 8.035, 23.462], [0.354, 6.445, 23.766], [5.382, 8.383, 21.672], [2.774, 4.807, 21.951], [6.736, 8.401, 18.257], [5.762, 1.746, 24.566], [4.97, 5.06, 19.729], [9.257, 9.862, 19.626], [8.631, 2.965, 24.266], [6.91, 6.334, 22.368], [9.986, 4.63, 19.804], [8.02, 0.875, 22.836], [2.584, 1.928, 14.87], [4.303, 4.943, 23.46], [7.578, 6.401, 18.326], [3.568, 1.48, 18.474], [3.969, 9.938, 19.85], [3.128, 4.722, 18.867], [3.46, 3.02, 23.629], [1.293, 10.04, 20.154], [6.492, 6.58, 20.257], [2.002, 6.034, 16.499], [5.532, 6.772, 23.742], [2.714, 1.151, 22.037], [1.667, 6.47, 22.197], [5.235, 2.493, 17.173], [9.406, 7.505, 17.863], [5.992, 4.298, 24.246], [4.522, 0.91, 15.88], [2.418, 10.142, 18.443], [6.593, 10.194, 20.175], [10.342, 8.054, 19.587], [6.821, 2.813, 23.327], [2.58, 3.175, 15.445], [9.31, 7.347, 15.741], [7.587, 6.446, 16.264], [5.073, 9.048, 15.972], [6.068, 0.813, 18.028], [1.5, 2.758, 20.219], [3.402, 3.355, 16.551], [0.456, 4.067, 18.108], [1.168, 5.226, 15.776], [5.721, 0.676, 13.314], [10.339, 5.441, 15.624], [8.884, 10.412, 15.346], [3.732, 8.504, 14.588], [8.852, 3.235, 16.77], [2.428, 10.378, 16.098], [10.051, 10.193, 14.77], [3.184, 0.915, 15.591], [1.648, 4.084, 15.102], [8.423, 4.545, 18.392], [1.629, 9.017, 14.499]]}, "structure_after_r2SCAN": {"cell_angstrom": [10.5, 10.5, 30.0], "elements": "Si Si O O Si O Si O Si Si O O O O O O Si O O Si O O Si O O O O O Si O O O O Si O O Si Si O O Si O Si Si O O Si Si O O O O O O Si O O O O O O O Si O O Si O Si Si O O Si O O O O O O Hf O Hf O O O Hf O O O O O O O Hf O O Hf O O O Hf O Hf Hf Hf Hf O Hf O Hf Hf O Hf O O O O O Hf O O Hf Hf O O Hf Hf O O O O O O O O O Hf Hf O O O Hf O Hf Hf B Bi O Bi O O O O B O O B O Bi O O B O O Bi", "tags": "01010000111000011101111001001111111001100001110001010110001110011110111022211112211121111122122211112122122121122121211221212111121112221121111211111111111111111111", "positions_angstrom": [[4.026, 0.804, 6.403], [8.066, 3.764, 12.148], [7.85, 9.579, 5.557], [7.708, 6.671, 10.189], [6.425, 9.243, 6.315], [7.815, 1.216, 8.771], [9.622, 6.257, 6.232], [5.628, 2.714, 9.05], [4.79, 7.895, 11.131], [2.78, 2.511, 10.879], [1.293, 5.489, 11.912], [0.784, 2.546, 5.712], [5.471, 4.987, 5.764], [0.204, 5.222, 5.532], [9.85, 6.064, 7.851], [5.341, 7.7, 9.602], [6.858, 2.02, 9.829], [1.919, 10.019, 9.926], [6.724, 6.075, 7.824], [6.361, 6.46, 9.32], [10.4, 4.403, 9.989], [3.646, 3.82, 10.513], [0.456, 4.147, 11.51], [9.876, 7.841, 5.885], [8.093, 5.905, 5.723], [4.573, 9.449, 11.503], [2.8, 4.302, 5.652], [1.184, 4.244, 7.725], [7.486, 6.815, 11.792], [6.109, 0.941, 10.763], [1.608, 6.25, 9.386], [2.258, 2.019, 9.439], [7.394, 2.734, 13.206], [4.731, 4.028, 9.334], [5.643, 5.175, 9.968], [3.598, 0.368, 7.937], [8.024, 10.09, 8.681], [1.887, 6.654, 10.94], [5.965, 7.316, 12.11], [4.524, 2.376, 6.247], [1.084, 0.961, 6.015], [5.212, 10.276, 5.931], [9.383, 9.387, 6.127], [8.704, 9.522, 11.613], [9.664, 3.776, 12.376], [3.664, 1.42, 11.658], [1.238, 4.073, 6.113], [2.177, 0.593, 8.725], [4.113, 4.438, 7.904], [5.045, 5.325, 17.954], [6.049, 7.687, 5.916], [3.422, 7.038, 11.256], [2.629, 0.649, 5.535], [8.053, 9.436, 10.138], [7.206, 1.141, 13.483], [6.734, 9.429, 7.917], [9.28, 9.691, 7.732], [1.032, 0.646, 7.603], [7.676, 3.141, 10.683], [1.479, 2.914, 11.722], [0.987, 7.942, 11.261], [10.432, 10.447, 5.434], [4.257, 4.004, 6.347], [8.004, 0.158, 12.487], [7.652, 5.328, 12.426], [1.203, 9.55, 11.322], [10.184, 10.086, 11.369], [0.467, 5.274, 8.745], [4.968, 0.484, 11.811], [8.505, 8.016, 12.28], [1.888, 9.87, 12.746], [6.55, 6.152, 6.23], [4.768, 9.467, 23.671], [7.234, 8.048, 22.328], [2.218, 9.591, 23.784], [8.691, 2.562, 20.264], [7.656, 9.435, 16.264], [-0.534, 0.774, 21.78], [1.464, 2.739, 18.264], [9.741, 9.619, 23.827], [9.07, 1.044, 23.474], [0.414, 0.875, 18.014], [-0.543, 7.864, 21.723], [8.185, 1.162, 18.035], [8.837, 4.382, 23.341], [3.261, 8.118, 17.676], [6.15, 2.849, 16.257], [8.381, 6.209, 19.967], [4.695, 4.547, 21.701], [-0.463, 4.496, 21.718], [2.33, 6.248, 23.712], [7.258, 4.196, 22.157], [4.438, 0.811, 19.751], [-0.166, 2.707, 23.621], [7.703, 6.074, 23.802], [5.99, 9.652, 22.101], [4.717, 2.759, 19.152], [0.696, 8.077, 18.1], [3.206, 6.537, 19.771], [1.853, 6.368, 18.241], [4.798, 0.992, 21.865], [4.542, 7.99, 19.542], [3.473, 7.93, 23.222], [1.163, 2.703, 22.095], [7.136, 9.911, 18.165], [1.986, 7.958, 21.808], [0.874, 9.654, 22.178], [7.806, 0.86, 14.95], [3.525, 0.744, 23.475], [9.62, 0.937, 19.625], [0.492, 6.112, 19.793], [8.895, 7.723, 23.379], [-0.357, 6.134, 23.683], [4.665, 8.084, 21.593], [2.063, 4.496, 21.867], [6.028, 8.121, 18.169], [5.051, 1.434, 24.483], [4.299, 4.742, 19.64], [8.58, 9.575, 19.554], [7.92, 2.654, 24.183], [6.199, 6.022, 22.284], [9.298, 4.349, 19.71], [7.309, 0.564, 22.753], [1.888, 1.598, 14.835], [3.592, 4.631, 23.376], [6.898, 6.134, 18.225], [2.913, 1.166, 18.353], [3.289, 9.642, 19.755], [2.459, 4.391, 18.797], [2.749, 2.708, 23.545], [0.607, 9.731, 20.066], [5.807, 6.284, 20.178], [1.308, 5.721, 16.425], [4.822, 6.46, 23.658], [2.003, 0.84, 21.953], [0.956, 6.158, 22.114], [4.589, 2.18, 17.051], [8.7, 7.325, 17.768], [5.281, 3.987, 24.163], [3.918, 0.622, 15.727], [1.749, 9.824, 18.357], [5.912, 9.885, 20.088], [9.668, 7.772, 19.502], [6.11, 2.501, 23.243], [1.884, 2.848, 15.398], [8.638, 7.105, 15.643], [6.877, 6.251, 16.175], [4.492, 8.673, 15.957], [5.422, 0.514, 17.935], [0.842, 2.435, 20.122], [2.754, 3.056, 16.456], [-0.22, 3.738, 18.026], [0.456, 4.911, 15.73], [5.637, 0.709, 13.284], [9.633, 5.168, 15.571], [8.444, 10.15, 15.362], [3.227, 7.976, 14.554], [8.22, 2.94, 16.681], [1.89, 9.982, 15.958], [9.598, 9.726, 14.892], [2.579, 0.59, 15.475], [0.908, 3.734, 15.094], [7.746, 4.284, 18.296], [1.215, 8.642, 14.356]]}, "run_times": ["melt and quench of 2 cells with the learned potential PET-MAD, 64 runs (164 atoms): 2,165 to 8,249 s each on 4 vCPUs (AMD EPYC, Intel Xeon).", "r²SCAN relaxation, 128 runs (164 atoms): 113 to 926 s each on 16 vCPUs (AMD EPYC, Intel Xeon).", "HSE06 single point, 4 runs (164 atoms): 850 to 1,168 s each on 16 vCPUs (Intel Xeon)."]}